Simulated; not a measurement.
{"defect": "Ga in place of Si", "place": "1.6 Å into the amorphous SiO₂ from interface 2, Si(001) under SiO₂", "stack": "SiO₂ on Si(001) (model 3)", "series": ["an impurity on one Si site of amorphous SiO₂ (at atom Si120) in a stack of SiO₂ on Si(001) (model 3), by its element"], "model": "The clean cell has 208 atoms and is 10.9 × 10.9 Å in the plane. It repeats 18 Å of Si and 12 Å of amorphous SiO₂, with no vacuum. In the plane the Si has r²SCAN's lattice constant (a = 5.444 Å). The film is one small, fully bonded network of about 2.2 g/cm³, which stands in for the glass. The channel's atoms with one, two and three bonds to O number 2, 5 and 2 at interface 1, and 2, 5 and 0 at interface 2. The cell is one of 48 networks that were annealed by switching bonds under a model of springs, with six H atoms on chosen sorts of site. The learned potential PET-MAD relaxed the lowest, and r²SCAN chose among eight for a low energy, a clean gap, a small field in the channel and a usual density. The cell was aged until 47 anneals and pushes with PET-MAD proposed nothing that r²SCAN put 0.01 eV lower. r²SCAN then relaxed its atoms and its period. A real interface has many local structures, and this is only one. The disorder of so small a cell leaves a built-in field of about 0.5 V/nm in the film, in HSE06, which shifts its levels with depth.", "method": "Plane-wave PAW DFT in our DFT code, with waves that fade out about a cutoff of 510 eV and end at 561, the one k-point (¼, ¼, ¼) and 0.01 eV of Gaussian smearing. The meta-GGA r²SCAN and the screened hybrid HSE06 each relaxed all the atoms, at a fixed lattice. The learned potential PET-MAD, which knows no charge, relaxed 46 starts near this site and proposed 10 forms. Rough neutral single points, and then the relaxed states' orbitals, suggested which charges could be stable with the Fermi level between about -1.6 and 2.7 eV on HSE06's scale below. No charge past ±4 was tried, nor past ±2 in a cell that differs from the clean one only by an O atom or an added H. r²SCAN relaxed the likeliest forms, and some that were built by rule, with the charge 0 or −1. In each charge that it held, it also relaxed any new form among the lowest two that another learned potential found from those forms and 32 or more distortions. That search had two rounds, whose starts and forms are counted together, repeats included. The second had more and other distortions, and handed up to twice as many forms to r²SCAN. HSE06 relaxed the lowest of them and further starts, with the charge 0 or −1. Each charge's lowest state was then solved again, in every functional, with a free spin and a search for lower electronic states. A charge counts only if it stays at the defect. Its periodic images are removed by this study's own solution of Komsa and Pasquarello's model, with a Gaussian charge and a fitted dipole between layers of calculated permittivity, lined up at the far atoms. As a check, HSE06 relaxed each state again in a cell of twice the area, without that search. A layer's band edges are calculated apart, in the same functional on a k-mesh, and lined up by the potential at its inner atoms. They are the bulk material's, and lack a thin layer's confinement, though a monolayer's are those of the lone sheet. A crystal's have r²SCAN's shift from spin–orbit coupling, which nothing else has, and a glass's lie in the tails of its bands. No energy has vibrations or temperature.", "known_errors": "Against 10 measured levels of dangling bonds at Si and SiC under SiO₂, HSE06 was 0.58 eV off on average (28% of the gap). That failed our check, as it did no better between like cases than predicting no change. On Si its +1/0 levels were on average 0.31 eV too low (28%), and its 0/−1 levels 0.13 eV too high (12%). On SiC those of a C adatom over a second-layer C, which may not be the measured centre, were 2.01 eV too high (62%). Against 46 measured levels of main-group defects in bulk crystals, placed in the middle of such stacks' channels, HSE06 gave a value for 43, and was 0.13 eV off on average (7% of the gap). That missed our marks, but beat predicting no change between like cases. Against 24 measured levels of transition metals placed likewise, HSE06 was 0.18 eV off on average (13% of the gap). That passed our check. Against 9 measured levels in insulators, which are less surely assigned, HSE06 gave a value for 7, and was 0.54 eV off on average (8% of the insulator's calculated gap), mostly too low. That missed our marks, but beat predicting no change between like cases. Against 36 measured valence offsets at insulators, HSE06 was 0.73 eV off on average (36% of their size), mostly too low. That missed our marks, but beat predicting no change between like cases. HSE06's isotropic hyperfine couplings were a median of 22% from 9 measured ones. That missed our marks, but beat predicting no change between like cases. This stack's HSE06 barrier for holes from Si into amorphous SiO₂, as a mean over its interfaces, is 0.69 eV (15%) under the median of 4 laboratories' measurements. This stack's HSE06 barrier for electrons from the valence edge of Si into amorphous SiO₂, as a mean over its interfaces, is 0.55 eV (13%) under the median of 2 laboratories' measurements. A 4×4 k-mesh moved r²SCAN's formation energies of seven defects by up to 0.03 eV (about 1%) in a stack on Si that is 12 Å wide, and a Si vacancy's by 0.18 eV (about 5%) in one of 11 Å. The search for forms had one round unless the method says two, and it can miss a lower one, above all in a glass. After one round, a harder search put some charge over 0.1 eV lower in r²SCAN in 18 of 70 random defects, by 0.55 eV on average (19% of those formation energies) and up to 1.3. After two, a third round did so in 8 of 50 others, by 0.47 eV on average (23% of those formation energies) and up to 1.0. A state with fewer than two unpaired electrons had our DFT code's light search for lower electronic states, and its standard one lowered none of 180 such states. In 139 defects, VASP's r²SCAN levels on the same structures differed by 0.02 eV on average (0.8% of the first layer's HSE06 gap).", "notes": ["None of the other charges that were tried gave HSE06 a deep level in that range. This cell can't show a shallow level.", "The defect may have further levels in its own layer's wider gap, since a charge whose orbital lies in the bands of Si can't be kept on it here."], "conventions": "Edges, levels and orbitals count from each functional's own valence edge of Si, where that layer comes nearest to the defect. A formation energy has the Fermi level there, and exchanges atoms with α-Ga and Si. A solid element has its r²SCAN structure, a dense k-mesh, and no spin unless it's Cr, Mn, Fe, Co or Ni. A hybrid's energy for a metal is a doubtful zero, as the program often warned there of an unstable state, and its search lowered Co and Ni by 0.1 to 0.3 eV an atom. Atoms keep their numbers in the clean stack. The near atoms' places count from the defect's centre, with z across the layers. Each is at its periodic image nearest that, so a bond may cross the cell's edge. An IAO charge is an atom's charge in our DFT code's intrinsic atomic orbitals.", "the_site_in_the_clean_stack_in_HSE06": {"atoms": [{"atom": "Si120", "bonds_angstrom": ["O 1.610", "O 1.619", "O 1.620", "O 1.626"], "bond_angles_degrees": [105.9, 108.1, 110.3, 110.3, 111.0, 111.3], "iao_charge": 1.83}]}, "band_edges_eV": {"HSE06": {"Si": {"valence": 0.0, "conduction": 1.13}, "amorphous SiO₂": {"valence": -4.05, "conduction": 3.43}}, "HISS": {"Si": {"valence": 0.0, "conduction": 1.41}, "amorphous SiO₂": {"valence": -4.54, "conduction": 4.0}}, "TASK": {"Si": {"valence": 0.0, "conduction": 1.0}, "amorphous SiO₂": {"valence": -3.81, "conduction": 4.69}}, "r²SCAN": {"Si": {"valence": 0.0, "conduction": 0.76}, "amorphous SiO₂": {"valence": -3.45, "conduction": 2.91}}, "G₀W₀ from HSE06, in the bulk crystal, on HSE06's scale, with no like correction to the defect's levels": {"known_error": "G₀W₀'s edges aren't shown to be better than the hybrids'. It has no vertex terms or vibrations, its gap of Si is 1.41 eV, or 26% over the 1.12 measured at room temperature, and a start from r²SCAN made seven crystals' gaps 6 to 15% narrower.", "Si": {"valence": -0.55, "conduction": 0.86}}}, "lowest held charges as the Fermi level rises through the gap of Si": {"HSE06": ["−1"], "HISS": ["−1"], "TASK": ["−1"], "r²SCAN": ["−1"]}, "charge_states": [{"charge": "−1", "formation_energy_eV": {"HSE06": 3.52, "HISS": 3.85, "r²SCAN": 3.27}, "in_HSE06": {"net_spin_moment_mu_B": 0, "atoms": [{"atom": "Ga209", "bonds_angstrom": {"O155": 1.796, "O170": 1.805, "O161": 1.817, "O202": 1.821}, "bond_angles_degrees": [103.9, 107.7, 108.2, 110.9, 111.2, 115.0], "iao_charge": 1.21}], "new_bonds_angstrom": {"O155–Ga209": 1.8, "O161–Ga209": 1.82, "O170–Ga209": 1.81, "O202–Ga209": 1.82}, "largest_move_of_a_host_atom_angstrom": {"within 5 Å": 0.32, "beyond": 0.18}, "included_correction_for_periodic_images_eV": 0.11, "near_atoms_angstrom": {"Ga209": [0.0, 0.0, 0.0], "O155": [1.14, 0.78, 1.14], "O170": [0.94, -1.13, -1.05], "O161": [-1.25, -0.98, 0.89], "O202": [-0.77, 1.4, -0.87], "Si140": [0.78, -1.65, -2.53], "Si133": [-1.62, 2.65, -0.42], "Si4": [-1.73, -1.66, 2.23], "Si5": [1.65, 1.54, 2.43], "O187": [-1.68, 2.89, 1.2], "O143": [-0.7, -2.32, -2.76], "O163": [1.07, -0.4, -3.56], "O178": [-3.14, 2.47, -0.95], "O185": [3.83, -1.37, 0.85], "O151": [-2.91, -2.7, -1.41], "H113": [-3.35, -0.48, -2.55], "Si130": [-1.59, -3.44, -1.99]}}, "change of HSE06's formation energy in a cell of twice the area, eV": 0.02, "higher_forms_without_the_electronic_search": {"r²SCAN": [{"eV_higher": 0.58, "net_spin_moment_mu_B": 0, "new_bonds_angstrom": {"Si4–Ga209": 2.5, "Si15–O161": 1.63, "O155–Ga209": 1.86, "O170–Ga209": 1.84, "O202–Ga209": 1.85}, "broken_bonds_angstrom": {"Si4–Si15": 3.17}}, {"eV_higher": 0.68, "net_spin_moment_mu_B": 0, "new_bonds_angstrom": {"Si4–Ga209": 2.48, "Si10–O161": 1.63, "O155–Ga209": 1.85, "O170–Ga209": 1.83, "O202–Ga209": 1.86}, "broken_bonds_angstrom": {"Si4–Si10": 3.17}}, {"eV_higher": 0.74, "net_spin_moment_mu_B": 0, "new_bonds_angstrom": {"Si5–Ga209": 2.48, "Si14–O155": 1.62, "O161–Ga209": 1.88, "O170–Ga209": 1.85, "O202–Ga209": 1.85}, "broken_bonds_angstrom": {"Si5–Si14": 3.17}}]}}], "to_add_to_HSE06's_formation_energies_eV": {"with Si from amorphous SiO₂ that is in equilibrium with the element O": -8.58}, "charges_tried_and_not_held": {"HSE06": {"0": "a hole lay in the stack's own filled states, wholly or in part"}, "r²SCAN": {"0": "a hole lay in the stack's own filled states, wholly or in part"}}, "agreement_of_the_functionals": {"formation_energies_of_one_sign": "1 of 1"}, "run_times": ["r²SCAN relaxation in our DFT code (208 atoms): 37 s on 16 vCPUs (AMD EPYC).", "search of the defect's forms with the learned potential PET-MAD, 2 runs (208 atoms): 176 to 238 s each on 16 vCPUs (Intel Xeon).", "r²SCAN single point with a search for lower states in our DFT code (208 atoms): 67 s on 16 vCPUs (AMD EPYC).", "r²SCAN rough single points on the proposed forms in our DFT code, 2 runs (208 atoms): 33 to 70 s each on 16 vCPUs (Intel Xeon).", "r²SCAN relaxation in our DFT code, 10 runs (208 atoms): 11 to 15 s each on one H100.", "relaxations with a learned potential, and not DFT, 2 runs (208 atoms): 7 to 12 s each on one shared H100.", "r²SCAN single point with a search for lower states in our DFT code (208 atoms): 11 s on one H100.", "HSE06 relaxation in our DFT code, 2 runs (208 to 416 atoms): 17 to 32 s each on one H200.", "HSE06 single point with a search for lower states in our DFT code (208 atoms): 27 s on one H200.", "HSE06 relaxation in our DFT code, 3 runs (208 to 416 atoms): 14 to 27 s each on one H100.", "HSE06 single point with a search for lower states in our DFT code (208 atoms): 27 s on one H100.", "HISS single point with a search for lower states in our DFT code (208 atoms): 42 s on one H100.", "HISS single point with a search for lower states in our DFT code (208 atoms): 50 s on one H200.", "TASK single point with a search for lower states in our DFT code (208 atoms): 10 s on one H100.", "TASK single point with a search for lower states in our DFT code (208 atoms): 72 s on 16 vCPUs (AMD EPYC)."]}